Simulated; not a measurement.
{"formula": "Na2W4O13", "space_group": "C2/m", "property": "orbital make-up of the electronic states", "method": {"name": "r²SCAN, with Löwdin's projections of the states", "program": "our DFT code", "known_error": "In our tests on 61 crystals, our DFT code and VASP agreed within 0.05 eV on a centre and 1 point on a share nine times in ten, but another choice of orbitals often changes a share by 10 to 60% of itself, and typically moves a centre by 0.1 eV, or by 0.3 for an early metal's d and 0.7 for a metal's p."}, "notes": ["Our DFT code projects the states on free atoms' orbitals, made orthogonal by Löwdin's method, and our own script averages over energy, so counts and shares are approximate.", "A shell's centre is the mean energy of the middle 80% of its filled states, over all its element's atoms, and its marks are the means around their 10% and 90% points. Its count includes its share of the bonds, so a formally empty shell has one too.", "What a shell has below the lowest energy that is counted, as in the 2s bands of N, O and F, is left out, so its count can be short.", "Energies are from the valence-band top, and states are counted down to −12 eV. A shell may have gaps between its marks, so its centre is a mean and needn't be a level. Weight in a distant band can pull a mark far out, and the centre too.", "The shares of the highest filled and the lowest empty state are means over any states that are degenerate with them. Those within 0.3 eV can differ, since a flatter band nearby can outweigh that state.", "The rest of the states lies in shells that aren't named, such as most elements' outer s, or in no orbital, as between the atoms. Most metals' empty p shells aren't projected on, so their neighbours' counts and shares take in part of that weight.", "These states are calculated without spin–orbit coupling, which would split W 5d.", "The remaining notes are on the crystal's structure and ground state.", "The gap in r²SCAN is typically 20 to 30% too narrow, by our tests."], "caution": "The crystal's structure or ground state is in some doubt; see the notes after the results.", "structure": {"cell": {"a": 16.527, "b": 3.776, "c": 8.414, "beta": 96.15}, "sites": [["Na", "4i", 0.2877, 0, 0.8072], ["W", "4i", 0.0877, 0, 0.8704], ["W", "4i", 0.0984, 0, 0.4759], ["O", "2a", 0, 0, 0], ["O", "4i", -0.0011, 0, 0.6551], ["O", "4i", 0.1526, 0, 0.6937], ["O", "4i", 0.1722, 0, 0.0132], ["O", "4i", 0.1749, 0, 0.3499], ["O", "4i", 0.4057, 0, 0.5028], ["O", "4i", 0.4234, 0, 0.1442]], "relaxed_in": "r²SCAN", "starting_structure": "a calculated one from the Materials Project"}, "values": {"filled_shells": {"W 5d": {"electrons_per_atom": 3.0, "centre_eV": -4.46, "lower_mark_eV": -6.3, "upper_mark_eV": -2.8}, "O 2p": {"electrons_per_atom": 4.8, "centre_eV": -2.75, "lower_mark_eV": -5.5, "upper_mark_eV": -0.8}}, "shares_within_0.3_eV_of_the_valence_band_top_percent": {"O 2p": 99, "the rest": 1}, "shares_within_0.3_eV_of_the_conduction_band_bottom_percent": {"W 5d": 81, "O 2p": 18, "the rest": 1}, "shares_of_the_highest_filled_state_percent": {"O 2p": 100}, "shares_of_the_lowest_empty_state_percent": {"W 5d": 83, "O 2p": 16, "the rest": 1}}, "ground_state": {"method": "r²SCAN", "program": "our DFT code", "energy_above_hull_meV_per_atom": 6, "magnetic_order": "none"}, "notes_on_the_results": {"notes": ["The remaining notes are on the crystal's structure and ground state.", "The crystal lies 6 meV per atom above another structure of this formula, one from the Materials Project in space group P-1."]}, "run_times": {"this_property": ["Our DFT code, r²SCAN single point with density of states (19 atoms, 147 k-points, 1,575-point k-mesh for the density of states): 51 s on 16 vCPUs (AMD EPYC)."]}}